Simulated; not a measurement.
{"formula": "EuPd2Cu3", "space_group": "P6/mmm", "property": "orbital make-up of the electronic states", "method": {"name": "r²SCAN, with Löwdin's projections of the states", "program": "our DFT code", "known_error": "In our tests on 61 crystals, our DFT code and VASP agreed within 0.05 eV on a centre and 1 point on a share nine times in ten, but another choice of orbitals often changes a share by 10 to 60% of itself, and typically moves a centre by 0.1 eV, or by 0.3 for an early metal's d and 0.7 for a metal's p."}, "notes": ["Our DFT code projects the states on free atoms' orbitals, made orthogonal by Löwdin's method, and our own script averages over energy, so counts and shares are approximate.", "A shell's centre is the mean energy of the middle 80% of its filled states, over all its element's atoms, and its marks are the means around their 10% and 90% points. Its count includes its share of the bonds, so a formally empty shell has one too.", "Energies are from the Fermi level, and states are counted down to −12 eV, or −17 for Eu 5d. A shell may have gaps between its marks, so its centre is a mean and needn't be a level. Weight in a distant band can pull a mark far out, and the centre too.", "Densities of states are of both spins, and are converged to about 5%, except beside narrow peaks and in dips. Those at the Fermi level are averaged over about 0.1 eV, so beside a steep edge they take in its tail.", "The rest of the states lies in shells that aren't named, such as most elements' outer s, or in no orbital, as between the atoms. Most metals' empty p shells aren't projected on, so their neighbours' counts and shares take in part of that weight.", "The d shell of Eu is wide enough to take in part of the neighbours' states, so its weight in the filled states and at the Fermi level can be too high.", "These states are calculated without spin–orbit coupling, which would split Eu 4f.", "The remaining notes are on the crystal's structure and ground state.", "r²SCAN puts Eu's filled 4f levels too high, which narrows the gap of a compound of divalent Eu or closes it, and its volume can be 5% too small. It also binds trivalent Eu too weakly, by about 0.6 eV for each Eu atom beyond its usual error, in our test against measurement.", "r²SCAN can choose the wrong magnetic order in a metal."], "caution": "The crystal's structure or ground state is in some doubt; see the notes after the results.", "values": {"filled_shells": {"Eu 5d": {"electrons_per_atom": 1.7, "centre_eV": -3.13, "lower_mark_eV": -5.3, "upper_mark_eV": -0.6}, "Eu 4f": {"electrons_per_atom": 6.8, "centre_eV": -0.29, "lower_mark_eV": -0.6, "upper_mark_eV": -0.1}, "Pd 4d": {"electrons_per_atom": 9.4, "centre_eV": -2.93, "lower_mark_eV": -4.5, "upper_mark_eV": -1.3}, "Cu 3d": {"electrons_per_atom": 9.8, "centre_eV": -2.67, "lower_mark_eV": -4.0, "upper_mark_eV": -1.5}}, "states_at_the_fermi_level_per_eV_per_atom": 0.79, "mean_states_per_eV_per_atom_in_ranges_from_the_fermi_level": {"−1.5 to 0 eV": 1.47, "−0.3 to 0 eV": 2.89, "0 to 0.3 eV": 0.38, "0 to 1.5 eV": 0.39}, "shares_at_the_fermi_level_percent": {"Eu 4f": 65, "Pd 4d": 8, "Eu 5d": 6, "Cu 3d": 5, "the rest": 16}, "states_at_the_fermi_level_per_eV_per_atom_of_its_element": {"Eu 5d": 0.29, "Eu 4f": 3.07, "Pd 4d": 0.2, "Cu 3d": 0.078}}, "structure": {"cell": {"a": 5.172, "c": 4.236}, "sites": [["Eu", "1a", 0, 0, 0], ["Pd", "2c", "1/3", "2/3", 0], ["Cu", "3g", 0.5, 0, 0.5]], "relaxed_in": "r²SCAN", "starting_structure": "a calculated one from the Materials Project"}, "ground_state": {"method": "r²SCAN", "program": "our DFT code", "energy_above_hull_meV_per_atom": 28, "magnetic_order": "ferromagnetic", "kind_of_order_is_decided_in_this_method": false}, "notes_on_the_results": {"notes": ["Within 1.5 eV of the Fermi level the density of states, per eV and atom and averaged over about 0.1 eV, is highest (3.93) at −0.25 eV. It stays above half of that from −0.38 to −0.12 eV. Within 1.5 eV of the Fermi level it is lowest (0.25) at +0.40 eV.", "The remaining notes are on the crystal's structure and ground state.", "The crystal lies 28 meV per atom above another structure of this formula, one built by analogy with a form of LaCu₃Al₂, in space group Cmmm.", "The magnetic order is undecided, since the lowest states are too close to rank with confidence."]}, "run_times": {"this_property": ["Our DFT code, r²SCAN single point with density of states (6 atoms, 576 k-points, 3,600-point k-mesh for the density of states, spin-polarised): 33 s on 16 vCPUs (Intel Xeon)."]}}